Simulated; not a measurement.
{"formula": "MnRu2As", "space_group": "Fm-3m", "property": "altermagnetism and spin splitting", "method": {"name": "r²SCAN", "program": "dft", "known_error": "Its classing of a given order agreed with a second analysis for all 137 antiferromagnets in our tests, so it is as sure as the calculated order and structure."}, "notes": ["In the calculated order, spins are opposed in half of the Mn–Mn pairs at 4.25 Å and in all at 6.00 Å. The real crystal's pattern can be another.", "The remaining notes are on the crystal's structure and ground state.", "r²SCAN can give a metal moments that are too large, or that the real one lacks, and can choose the wrong order."], "caution": "The crystal's structure or ground state is in some doubt; see the notes after the results.", "structure": {"cell": {"a": 6.004}, "sites": [["Mn", "4a", 0, 0, 0], ["Ru", "8c", 0.25, 0.25, 0.25], ["As", "4b", 0.5, 0.5, 0.5]], "relaxed_in": "r²SCAN", "starting_structure": "a calculated one from the Alexandria database"}, "values": {"is_altermagnet": false, "largest_spin_moment_within_a_sphere_μB": 3.64}, "ground_state": {"method": "r²SCAN", "program": "dft", "energy_above_hull_meV_per_atom": 74, "magnetic_order": "antiferromagnetic", "kind_of_order_is_decided_in_this_method": false}, "notes_on_the_results": {"notes": ["It isn't an altermagnet, since a translation takes one spin's atoms to the other's, which makes the two spins' bands the same at every k-point. None of the orders that were searched is one.", "The remaining notes are on the crystal's structure and ground state.", "The magnetic order is undecided, since the lowest states are too close to rank with confidence.", "In its magnetic order, a distortion strains the crystal by up to 0.6% and shifts atoms by up to 0.03 Å, which is averaged out in the structure that is given."]}}